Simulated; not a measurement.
{"formula": "Na2PbZnF8", "space_group": "Cmmm", "property": "band gap", "method": {"name": "HSE06, without phonons or spin–orbit coupling, but for the values that name the coupling", "program": "dft"}, "notes": ["HSE06's band edges were sought on its k-mesh, at points where the ground state's bands lie at or near their edges, and where its own levels pointed to a narrower gap. So a place that symmetry doesn't fix is usually taken from those bands, and is only rough.", "The change that spin–orbit coupling makes to the gap is from HSE06 made self-consistent with it.", "Coordinates of k are in the reciprocal axes of the conventional cell."], "values": {"band_gap_eV": 4.21, "gap_type": "indirect", "valence_top_at": "near k = (0.5, 0, 0.5)", "conduction_bottom_at": "Γ", "least_direct_gap_eV": 4.48, "least_direct_gap_at": "Γ", "band_gap_with_spin_orbit_eV": 4.24, "least_direct_gap_with_spin_orbit_eV": 4.5}, "structure": {"cell": {"a": 6.877, "b": 7.287, "c": 6.754}, "sites": [["Na", "4k", 0, 0, 0.2683], ["Pb", "2b", 0.5, 0, 0], ["Zn", "2c", 0.5, 0, 0.5], ["F", "4g", 0.2016, 0, 0], ["F", "4h", 0.2304, 0, 0.5], ["F", "8n", 0, 0.315, 0.2373]], "relaxed_in": "r²SCAN", "starting_structure": "a calculated one from the Alexandria database"}, "ground_state": {"method": "r²SCAN", "program": "dft", "energy_above_hull_meV_per_atom": 48, "band_gap_eV": 2.61, "band_gap_with_spin_orbit_eV": 2.63, "magnetic_order": "none"}, "notes_on_the_results": {"on_the_method": {"known_error": "In our tests on ten ionic halides to which it gave 4 to 6 eV, HSE06 was 1.1 to 2.6 eV narrower than the measured band gap."}}, "run_times": {"this_property": ["HSE06 single point with band energies, 2 runs (12 atoms, bands at 1 k-point): 12 s (32 k-points) and 16 s (64 k-points) on 16 vCPUs (Intel Xeon).", "HSE06+SOC single point with band energies (12 atoms, 32 k-points, bands at 1 k-point): 72 s on 16 vCPUs (Intel Xeon).", "Together these used 27 vCPU-minutes."]}}